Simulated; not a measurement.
{"step": "SiSiSi* → Si2* + Si*", "face": "Rh(211)", "about": "Part of a survey of atoms and small clusters of C, B, Si and P, some with N or O, which a precursor or co-reactant might leave in the thermal atomic layer deposition of Rh on itself. The slab was cut from the crystal at rev-vdW-DF2's lattice (a = 3.811 Å), and is 8.4 Å thick, with its lowest 50% of atoms held. It has (111) terraces three atoms wide, between (100) steps. In rev-vdW-DF2's tests of this slab with Cl, CO and an adatom, a finer k-mesh than the energies' moved an energy of adsorption by up to 0.02 eV (1.3%), a wider cell (where the site was the same) by 0.006 eV (0.4%), and more held layers by 0.03 eV (1.7%), where the percentages are of those energies' mean size. The clean slab has no moment in rev-vdW-DF2, but r²SCAN+rVV10 has a magnetic state that is 2 meV an atom lower, which isn't used.", "method": "Plane-wave PAW DFT in our DFT code. rev-vdW-DF2 made the structures and vibrations, from starts that learned potentials proposed, and r²SCAN+rVV10, optB88-vdW and RPBE are single points on those structures. optB88-vdW is close kin to rev-vdW-DF2, so their agreement shows little, and RPBE has no dispersion, so it binds large fragments too weakly. A star marks what is adsorbed. Each fragment is alone in its cell on a clean face, where a film that grows is crowded and rough. Energies are electronic, with no zero-point energy unless they say so. The slab is Rh72, with its lowest 36 atoms held, in a cell of 1.07 nm² by 22.5 Å, with a dipole correction. Its k-mesh is 2×2 shifted for structures and 3×3 for energies, which are extrapolated from a Gaussian smearing of 0.2 eV. Each energy had a search for lower electronic states. rev-vdW-DF2's also tested for a magnet, and the other methods have spin only where it found one. Wavenumbers are with the slab held still, so by the reduced mass the stretch of a bond to one of its atoms is too low, by up to about half where that atom is much the lighter. Reactants and products are each at their lowest found, and apart, from runs that aren't among those timed here. Atoms count as bonded within 1.22 times the sum of their covalent radii plus 0.1 Å, and hollows of different stacking aren't told apart.", "search": "The learned potential PET-MAD began 18 scans and 40 guesses with the bonds half made, and refined the lowest, which it also tried at 24 other places. Another learned potential climbed from 32 copies of the lowest tops. DFT tried 2 of the lowest paths, and a lower one may exist. Moves between sites and conformers are taken to be faster than the step. One calculator jumped between all these structures, which is the likely cause of any warning on its trajectory's energy.", "known_errors": ["Against 15 barriers of small molecules on Ru, Rh, Ir and NiAl, derived from measurements (three are those of functionals that match molecular beams, one of them RPBE), the mean absolute error was 0.41 eV (46% of the mean size) in rev-vdW-DF2, 0.50 (55%) in r²SCAN+rVV10, 0.35 (39%) in optB88-vdW and 0.16 (18%) in RPBE. On average rev-vdW-DF2 put the 7 from the gas 0.56 eV (77%) too low, the 5 splittings on the surface 0.29 eV (31%) too low and the 3 recombinations 0.28 eV (22%) too high. In rev-vdW-DF2, 29 differences between them of over 0.2 eV (0.87 on average) were 58% off, and 86% had the right sign. So rev-vdW-DF2 missed our pass mark (0.2 eV and 25%, with differences under 50% off and 85% right in sign). RPBE met it. Trends between faces are barely tested. No measured case had a halogen, a precursor or a large ligand, or was on Mo or a silicide.", "No measured case had B, Si, P, a bare cluster or a C–C scission, and the error in an energy of formation grows with each atom.", "A random 162 steps were searched again on PET-MAD alone, about three times as hard and from another seed. In rev-vdW-DF2 its top was over 0.1 eV lower (about 14% of a typical barrier) in 24, and that much higher in 11. Only 10 of the lower ones were converged saddles that lead to the products, and those were at most 0.5 eV lower.", "As a test of the program alone, VASP made r²SCAN+rVV10 single points on the same structures for 1099 steps of smaller fragments without spin. Its barriers differed from our DFT code's by a mean 0.004 eV (0.6% of their mean size), and by at most 0.03."], "outcome": "The top is a saddle that was converged on DFT's forces, with a negative curvature along its mode. DFT relaxations from its two sides gave the structures before and after it. Those could stop at 0.05 eV/Å, so either may be a shelf and no true minimum.", "top_above_the_reactants_eV": {"rev-vdW-DF2": 0.5, "r²SCAN+rVV10": 0.63, "optB88-vdW": 0.42, "RPBE": 0.54, "range": "0.21 eV, 40% of their mean size (0.21 eV without RPBE)"}, "reaction_energy_eV": {"rev-vdW-DF2": -0.26, "r²SCAN+rVV10": -0.28, "optB88-vdW": -0.29, "RPBE": -0.23, "range": "0.06 eV, 23% of their mean size (0.03 eV without RPBE)", "signs": "agree"}, "rates": {"about": "By transition-state theory, at kT/h over the highest in free energy of the top and the two sides, with no tunnelling, diffusion or count of equivalent paths. Where two fragments meet, a constant is per site, and is to be multiplied by both coverages. The adsorbate's atoms vibrate harmonically on a rigid slab, with imaginary modes and those under 50 cm⁻¹ raised to that, which understates the entropy of what is loosely bound.", "°C": [200, 300, 400], "forward": {"rev-vdW-DF2_zero_point_change_to_the_top_eV": -0.01, "rev-vdW-DF2_prefactor_over_the_top_at_300_°C_per_s": "5.3e+12", "log10_rate_constant_per_s": {"rev-vdW-DF2": [7.5, 8.4, 9.1], "r²SCAN+rVV10": [6.1, 7.3, 8.1], "optB88-vdW": [8.3, 9.1, 9.7], "RPBE": [7.1, 8.1, 8.8], "range": [2.2, 1.8, 1.6], "range_without_RPBE": [2.2, 1.8, 1.6]}}, "backward": {"rev-vdW-DF2_zero_point_change_to_the_top_eV": -0.01, "rev-vdW-DF2_prefactor_over_the_top_at_300_°C_per_s": "5.2e+12", "log10_rate_constant_per_s": {"rev-vdW-DF2": [4.7, 6.1, 7.1], "r²SCAN+rVV10": [3.1, 4.8, 6.0], "optB88-vdW": [5.2, 6.6, 7.5], "RPBE": [4.7, 6.1, 7.1], "range": [2.1, 1.8, 1.5], "range_without_RPBE": [2.1, 1.8, 1.5]}}}, "in_rev-vdW-DF2": {"apart": {"SiSiSi*": "Si to 5 Rh (×3)", "Si*": "Si to 5 Rh", "Si2*": "Si to 5 Rh (×2)"}, "along_the_path": {"before": {"eV_against_the_top_on_the_structures_mesh": -0.48, "parting_Si1–Si2_Å": 2.83, "bonded": "Si to 5 Rh (×3)"}, "top": {"eV_against_the_top_on_the_structures_mesh": 0.0, "parting_Si1–Si2_Å": 3.66, "bonded": "Si to 4 Rh; Si to 5 Rh (×2)"}, "after": {"eV_against_the_top_on_the_structures_mesh": -0.06, "parting_Si1–Si2_Å": 4.13, "bonded": "Si to 4 Rh; Si to 5 Rh (×2)"}}, "at_the_top": {"bonds_to_the_slab_Å": {"Si1–Rh(s)": [2.27, 2.4, 2.52, 2.8], "Si2–Rh(s)": [2.36, 2.44, 2.45, 2.48, 2.51], "Si3–Rh(s)": [2.34, 2.44, 2.46, 2.47, 2.52]}, "own_bonds_Å": {"Si2–Si3": 2.89}, "bader_charge_e": 1.93, "bader_charges_e": {"Si1": 0.66, "Si2": 0.63, "Si3": 0.64}, "work_function_eV": {"clean": 5.15, "with_it": 5.17}, "d_band_centre_of_the_bonded_atoms_when_clean_eV": -1.78, "largest_move_of_a_slab_atom_Å": 0.19, "wavenumbers_cm-1": "100i 204 211 229 235 246 283 291 336", "structure_Å": "Si1 0.00 0.00 0.65; Si2 -3.11 1.92 0.51; Si3 -5.36 3.74 0.51; Rh(s) 0.06 -0.53 -1.55; Rh(s) 0.36 2.04 -0.57; Rh(s) 2.47 0.35 -0.62; Rh(s) -1.27 -2.10 0.07; Rh(s) -4.13 2.95 -1.47; Rh(s) -2.02 1.20 -1.46; Rh(s) -1.73 3.73 -0.54; Rh(s) -5.47 1.30 0.12; Rh(s) -3.40 -0.46 0.07; Rh(s) -6.26 4.68 -1.44; Rh(s) -3.84 5.47 -0.54; Rh(s) -7.62 2.95 0.06"}}, "doubts": ["Some of these results are doubtful; see the notes after them."], "notes_on_the_results": {"doubts": ["SiSiSi* has Si and Si 2.84 Å apart, well beyond a single bond, so they're neighbours with at most a weak bond, and parting them may be no more than a hop.", "Si2* has Si and Si 2.91 Å apart, well beyond a single bond, so they're neighbours with at most a weak bond, and parting them may be no more than a hop."]}, "run_times": ["a search for a fragment's poses with the learned potential PET-MAD (75 atoms): 393 s on 16 vCPUs (Intel Xeon).", "a search for a step's saddles with the learned potential PET-MAD (75 atoms): 356 s on 16 vCPUs (Intel Xeon).", "rev-vdW-DF2 search for a saddle and its ends in our DFT code, with the learned potential PET-MAD choosing the steps (75 atoms): 549 s on 16 vCPUs (AMD EPYC).", "rev-vdW-DF2 relaxation of a slab in our DFT code (72 atoms): 34 s on 16 vCPUs (AMD EPYC).", "rev-vdW-DF2 single point on a slab in our DFT code, with a search for lower electronic states, 3 runs (72 to 75 atoms): 15 to 576 s each on 16 vCPUs (AMD EPYC, Intel Xeon).", "r²SCAN+rVV10 single point on a slab in our DFT code, with a search for lower electronic states, 2 runs (72 to 75 atoms): 139 to 147 s each on 16 vCPUs (AMD EPYC).", "optB88-vdW single point on a slab in our DFT code, with a search for lower electronic states, 2 runs (72 to 75 atoms): 33 to 51 s each on 16 vCPUs (AMD EPYC).", "RPBE single point on a slab in our DFT code, with a search for lower electronic states, 2 runs (72 to 75 atoms): 38 to 44 s each on 16 vCPUs (AMD EPYC).", "searches for saddles and their ends with a learned potential, and not DFT (75 atoms): 17 s on one shared H100.", "rev-vdW-DF2 force constants of an adsorbate by finite differences in our DFT code (75 atoms): 234 s on 16 vCPUs (AMD EPYC)."]}